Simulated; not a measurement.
{"film": "amorphous In–Ga–Zn oxide (In:Ga:Zn = 2:1:2)", "defect": "two added H, from a split H₂", "method": "Plane-wave PAW DFT in VASP 6.6.1, with the potentials In_d, Ga_d_GW, Zn, O and H, at 450 eV, in a periodic amorphous cell of about 72 metal atoms, made self-consistent at the one k-point (¼, ¼, ¼). Each run begins with a rough one in PBEsol, which in a charged cell gives a BRMIX warning, as it starts from neutral atoms. Every run is a single point at a structure that r²SCAN relaxed in our DFT code, in a cell that a learned potential had quenched. A defect's structure is a minimum from a search about one site. It needn't be the lowest there, nor its charge the stable one. The cell has one defect for about 100 O, and a uniform background cancels any charge. Its O are matched to the perfect film's by the least movement, which also names any vacant site, and a distance from the defect is from the nearest of that site and its H. r²SCAN and LAK are meta-GGAs, and HSE06 is a screened hybrid. A shift is a core electron's binding energy, as XPS sees it, less its element's mean in the perfect cell. An initial-state shift has no hole, and is that of the depth of r²SCAN's 1s level, for the metals too. A shift with the hole comes from the cost in total energy of taking an electron from one atom's O 1s, In 3d, Ga 2p or Zn 2p shell and out of the cell, while the valence electrons relax, without spin, and the atoms and the other core electrons are held. That cost less the 1s level's depth is set against its mean over eight O, or two atoms of that metal, drawn at random from the perfect cell, and the difference is added to the initial-state shift. A defect's cell is aligned with the perfect one on the levels of the half of the atoms that lie furthest from the defect. The atoms described are any hydroxyl's O, the nearest metal to any H on metal and, where electrons are trapped, the nearby metal or pair of metals whose spheres gain most s electrons in r²SCAN. Beside an H, those must also match the metals that hold the electrons in our DFT code. If that leaves no O or no metal, the most changed one is added, which is that within 4 Å whose 1s level the defect moves most, up or down. In, Ga and Zn count as bonded to O within 2.65, 2.35 and 2.5 Å, and to H within 2.45, 2.2 and 2.25, and H to O within 1.3.", "film's_making": "The film is modelled by 7 cubic, periodic and stoichiometric cells of 161 atoms, with no surface and no hydrogen of their own. A learned potential cooled each from a melt, at 10 K/ps from 1,900 to 700 K, at no pressure. 1 more of this film's cells was dropped for beginning to crystallise. r²SCAN relaxed the cells to zero pressure, though a cube keeps a shear stress of about 1 GPa, and aged them: it put a vacancy (neutral, and +2) or a proton at each O, or a hydride beside each metal atom, relaxed, undid that and relaxed again, and kept any form that was over 0.04 eV lower with no O–O or metal–metal bond. A wider search can still find lower ones. A sputtered or ALD film isn't made so, and its structure may differ.", "known_errors": "An initial-state shift can have the wrong sign beside a defect: in our first 450 or so defects, r²SCAN's hole added 0.4 to 1.0 eV at a hydroxyl, and took 0.3 to 1.0 eV from a metal with trapped electrons, 0.2 ± 0.1 from a hydride's metal and 0.1 ± 0.2 from an O beside a vacancy. Beside a charged defect that was alone, with no free carriers, the shifts would be roughly 0.2 eV higher for each positive charge and lower for each negative one, which can be 100% of them, and that isn't added. The few drawn atoms leave the zero of the shifts with a hole unsure by about 0.04 eV, or 8% of a shift of 0.5 eV. In five defects' cells, a cutoff of 600 eV or four k-points moved r²SCAN's shifts by at most 0.01 eV, or 2% of their mean size. Between gases, such shifts were within about 5% of those of PySCF with all electrons, though each metal had only two or three gases. No larger cell was tried, and no second code has repeated a film.", "lab_check": "Against hydroxyls' measured O 1s shifts in eight crystalline hydroxides and oxyhydroxides, r²SCAN's were 14% (0.16 eV) off on average, mostly too small, which passes our bar of 25%. LAK's and HSE06's were 12% off. In amorphous InGaZnO₄, ZnGa₂O₄ and ZnAl₂O₄, seven separations of O 1s from a metal's line, less the same in that metal's own oxide, were 92% (0.23 eV) off in r²SCAN, which misses that bar, though the sources themselves scatter by 0.1 to 0.3 eV. The shifts of metal–metal bonds in GaSe and InSe had the right sign and were 33% too small, but are too few for a test. No shift at a vacancy or a hydride was checked.", "series": "XPS shifts: split H₂ molecules in amorphous In–Ga–Zn oxide (In:Ga:Zn = 2:1:2)", "cell": {"name": "cell 6, site 149", "atoms_with_no_defect": "In28 Ga14 Zn28 O91", "side_Å": 12.82, "film's_density_g/cm³": 6.03}, "charge": "0", "hydrogen_is": "one H on metal and a hydroxyl", "atoms_within_4_Å_of_the_defect_or_described_below,_by_their_numbers_in_this_cell,_xyz_in_Å": "H 161: 0.00 0.00 0.00; H 162: 1.45 -0.24 0.83; O 115: -0.69 -0.21 -0.66; Zn 49: 2.72 0.43 1.49; In 18: -1.35 -2.29 -0.23; O 143: 3.25 1.34 -0.45; In 21: -0.21 0.12 -2.74; Zn 43: -2.38 1.40 -0.63; O 75: 1.39 -3.05 1.39; O 158: 3.95 -1.07 2.12; O 78: 1.47 1.37 3.30; O 74: -1.73 2.22 1.03; O 149: -2.23 -1.51 1.37; In 15: 3.07 -0.12 -1.84; Ga 31: 2.99 -2.67 2.13; Zn 42: 1.74 -3.23 -0.49; O 146: 1.62 1.21 -2.59; O 98: 2.49 -2.03 -1.77; O 100: 4.00 1.93 2.00; O 94: 0.01 3.34 -1.35; O 114: -2.19 0.84 -2.73; Zn 47: 2.28 2.89 2.45; O 80: -0.24 -1.89 -3.18; O 81: -0.10 -3.76 -0.94; O 124: -3.88 -0.01 -0.66; In 9: -0.45 3.87 0.62; In 14: 2.14 3.12 -1.19", "atoms": [{"line": "O 1s of atom 115", "is": "a hydroxyl's O", "neighbours_(and_how_many_O_each_metal_has)": "In at 2.16 Å (5 O), In at 2.22 Å (5 O), Zn at 2.33 Å (5 O); H at 0.981 Å", "from_the_defect_Å": 0.98, "in_the_perfect_film": "Zn at 2.01 Å (5 O), In at 2.06 Å (5 O), In at 2.06 Å (4 O)", "moved_from_there_Å": 0.33, "initial-state_shift_in_r²SCAN_eV": 0.79, "of_which_the_change_from_the_perfect_film_eV": 1.26, "shift_with_the_hole_eV": {"r²SCAN": 1.31, "LAK": 1.4, "HSE06": 1.34}}, {"line": "Zn 2p of atom 49", "is": "the nearest metal to an H on metal", "neighbours": "O at 2.03, 2.04, 2.21 and 2.40 Å; H at 1.58 Å; nearest metal Zn at 2.68 Å", "from_the_defect_Å": 1.58, "in_the_perfect_film": "O at 1.91, 2.00, 2.03 and 2.08 Å; nearest metal Zn at 2.60 Å", "moved_from_there_Å": 0.28, "initial-state_shift_in_r²SCAN_eV": 0.5, "of_which_the_change_from_the_perfect_film_eV": -0.02, "shift_with_the_hole_eV": {"r²SCAN": 0.19, "LAK": 0.2, "HSE06": 0.14}}], "other_atoms_within_4_Å": {"columns": "the atom (and its neighbours), its distance from the defect in Å, its initial-state shift in r²SCAN, and the change in that from the perfect film, in eV", "rows": ["In 18 (5 O, was 4 O) 2.67 0.01 0.34", "O 143 (In3Zn) 2.72 0.11 -0.41", "In 21 (5 O) 2.75 -0.13 0.11", "Zn 43 (5 O) 2.83 0.01 0.28", "O 75 (GaZn2) 2.87 -0.04 -0.08", "O 158 (InGaZn2, was GaZn2) 2.94 0.35 -0.01", "O 78 (InZn3) 2.96 -0.07 -0.55", "O 74 (InGaZn) 2.99 -0.34 0.20", "O 149 (In2Zn) 3.02 -0.58 0.13", "In 15 (4 O) 3.13 0.25 -0.16", "Ga 31 (4 O) 3.16 0.04 0.05", "Zn 42 (4 O) 3.29 -0.02 -0.09", "O 146 (In3Zn) 3.29 0.20 -0.23", "O 98 (In2Zn) 3.33 -0.06 -0.04", "O 100 (InZn3) 3.55 -0.08 0.07", "O 94 (In3) 3.60 -0.60 -0.01", "O 114 (In3Zn) 3.60 0.23 0.48", "Zn 47 (4 O) 3.62 -0.14 -0.11", "O 80 (In2Zn) 3.71 -1.05 -0.12", "O 81 (In3Zn) 3.87 0.09 -0.07", "O 124 (InGaZn2) 3.94 0.00 0.12", "In 9 (6 O) 3.95 -0.45 0.09", "In 14 (6 O) 3.96 0.22 -0.07"]}, "initial-state_shifts_in_r²SCAN_of_the_cell's_90_O_other_than_a_hydroxyl's": {"mean_change_from_the_perfect_film_of_the_14_within_4_Å_eV": -0.04, "greatest_eV": {"here": 0.62, "at_the_same_sites_in_the_perfect_film": 0.73}, "number_over_+0.8_eV": {"here": 0, "at_the_same_sites_in_the_perfect_film": 0}}, "mean_seconds_for_one_hole_on_16_vCPUs,_with_the_last_two_starting_from_r²SCAN's_orbitals": {"the start in PBEsol": 221, "r²SCAN": 378, "LAK": 485, "HSE06": 2364}, "run_times": ["r²SCAN ground state, with core levels and field gradients, in VASP, 2 runs (161 to 163 atoms): 481 to 557 s each on 16 vCPUs (Intel Xeon).", "single points with a core hole in r²SCAN, then LAK, then HSE06, in VASP, 2 runs (163 atoms): 3,265 to 3,634 s each on 16 vCPUs (AMD EPYC, Intel Xeon).", "LAK ground state, with core levels and field gradients, in VASP (163 atoms): 579 s on 16 vCPUs (AMD EPYC).", "HSE06 ground state, with core levels and field gradients, in VASP (163 atoms): 2,677 s on 16 vCPUs (Intel Xeon)."]}